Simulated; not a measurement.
{"material": "amorphous Y₀.₉Al₀.₁O₁.₅ on Si", "family": "amorphous insulators on silicon, germanium and other cubic channels", "design": {"channel": "Si", "host": "Y", "guest": "Al", "share": 0.1, "nitrogen": 0}, "what": "one periodic stack of amorphous Y₀.₉Al₀.₁O₁.₅ and Si(001), with two interfaces", "formula": "Al4Y40O82Si88", "method": "A stack is periodic, with two abrupt interfaces on Si(001), and has no native oxide, interlayer, hydrogen or fixed charge. The insulator has just enough extra anions to take the electrons of the faces' cut bonds. The insulator was melted and quenched between the faces by the learned potential PET-MAD, with every mass set to 25 u, under restraints that keep the channel whole, its back bonds free of anions, the anions apart and the film unpolarised. Then r²SCAN relaxed it for up to about eight steps at one k-point, with the channel's inner planes held, and lined up the two sides by the potentials at their atoms. The insulator's edges are medians over 6 cells of the glass alone, which PET-MAD quenched and r²SCAN relaxed. They are from PBE0 with 1/ε∞ of exact exchange, in one snapshot of PET-MAD's zero-point and 300 K vibrations. The channel's edges are HSE06's at r²SCAN's lattice, with the valence edge raised as spin–orbit coupling raises r²SCAN's. The code is our DFT code, but for the channel's lattice and spin–orbit shift and the glass's ε∞, which are VASP's.", "check_against_measurements": {"summary": "This method failed its check, against internal photoemission from one group on 12 channels and photoemission from seven groups on silicon. Between channels, a change in the insulator's conduction edge over the channel's valence edge was 0.68 eV off (root mean square), where 0.5 was allowed and predicting no change gives 0.70. A change of insulator was 0.69 eV off for electrons, against 0.64, and 0.87 for holes, against 0.92. Without silica, both were about twice as far off as predicting no change. Against internal photoemission, the conduction edges of insulators other than silica lay 0.5 eV too low on silicon, on average, and 0.5 eV too high on germanium. Barriers for holes were 0.7 eV too high on average, and Al₂O₃'s and HfO₂'s on silicon 0.9 to 2.3 eV too high. Nine of the alloy channels weren't compared, SiGe among them. The channel's gap, which the barrier for electrons subtracts, is unchecked, as are the density, the permittivity and the bonds.", "properties": {}}, "caveats": ["The potential feels no long-range field, and it sets where the ions near the interface end up, and so the interface's dipole. Melting eight pairs again in r²SCAN moved their mean barriers by up to 0.7 eV, and the standard errors leave that out.", "A stack has a gap if r²SCAN gives it over 0.3 eV at its one k-point. The others are averaged in, and the mean is unsound if they are the majority.", "By our own rule, a cell is partly crystallised if its cations' strongest Bragg peak is over half a perfect crystal's. Glassy ones have 0.15 to 0.4 of it, and some lie between.", "The hybrid's gaps of these glasses can miss those of real films by about 2 eV either way. Silica's is 9.9 eV against a measured 8.9 (Afanas'ev and Stesmans, 2000)."], "against_photoemission": "This very pair wasn't compared. In the check's Y₂O₃ on Si, the insulator's conduction edge over the channel's valence edge is 0.13 eV below the median of 2 series of measurements (whose values span 0.4 eV), and the barrier for holes is 0.14 eV below the median of 2 series of measurements (whose values span 0.8 eV). This design may miss by another amount.", "this_stack": {"electron_barrier_ev": 2.063, "hole_barrier_ev": 2.663, "r2scan_gap_at_one_k_point_ev": 1.25}, "mean_of_all_stacks": {"electron_barrier_ev": 1.835, "hole_barrier_ev": 2.892, "percent_with_a_gap": 100.0}, "partly_crystallised": false, "strongest_bragg_peak_of_the_cations": 0.268, "mean_atom_of_the_channel_faces": {"bonds_to_insulator_anions": 2.0, "bonds_to_insulator_cations": 0.0, "bonds_along_the_face": 0.0, "share_with_under_four_bonds": 0.0}, "largest_force_left_ev_angstrom": 0.069, "quench_ps": 13.8, "structure_from_learned_potential": {"lattice_angstrom": [[10.88, 0.0, 0.0], [0.0, 10.88, 0.0], [0.0, 0.0, 30.833]], "sites_fractional": [["Si", 0.9751, 0.9898, 0.4355], ["Si", 0.2687, 0.2634, 0.445], ["Si", 0.023, 0.5334, 0.4385], ["Si", 0.2266, 0.7512, 0.4443], ["Si", 0.5296, 0.0324, 0.4448], ["Si", 0.7414, 0.2371, 0.4433], ["Si", 0.483, 0.4725, 0.444], ["Si", 0.7788, 0.768, 0.44], ["Si", 0.1286, 0.3767, 0.4006], ["Si", 0.3807, 0.1287, 0.3989], ["Si", 0.1263, 0.8833, 0.3954], ["Si", 0.3772, 0.6311, 0.4041], ["Si", 0.6271, 0.3746, 0.3981], ["Si", 0.8679, 0.13, 0.3945], ["Si", 0.6289, 0.8805, 0.4009], ["Si", 0.8781, 0.6294, 0.3936], ["Si", 0.0032, 0.2541, 0.3542], ["Si", 0.2556, 0.0052, 0.3533], ["Si", 0.0046, 0.7544, 0.3512], ["Si", 0.2541, 0.5039, 0.3555], ["Si", 0.5019, 0.2518, 0.3529], ["Si", 0.7472, 0.9995, 0.3522], ["Si", 0.5017, 0.7517, 0.3566], ["Si", 0.75, 0.5, 0.353], ["Si", 0.125, 0.125, 0.3087], ["Si", 0.375, 0.375, 0.3087], ["Si", 0.125, 0.625, 0.3087], ["Si", 0.375, 0.875, 0.3087], ["Si", 0.625, 0.125, 0.3087], ["Si", 0.875, 0.375, 0.3087], ["Si", 0.625, 0.625, 0.3087], ["Si", 0.875, 0.875, 0.3087], ["Si", 0.0, 0.0, 0.2646], ["Si", 0.25, 0.25, 0.2646], ["Si", 0.0, 0.5, 0.2646], ["Si", 0.25, 0.75, 0.2646], ["Si", 0.5, 0.0, 0.2646], ["Si", 0.75, 0.25, 0.2646], ["Si", 0.5, 0.5, 0.2646], ["Si", 0.75, 0.75, 0.2646], ["Si", 0.125, 0.375, 0.2205], ["Si", 0.375, 0.125, 0.2205], ["Si", 0.125, 0.875, 0.2205], ["Si", 0.375, 0.625, 0.2205], ["Si", 0.625, 0.375, 0.2205], ["Si", 0.875, 0.125, 0.2205], ["Si", 0.625, 0.875, 0.2205], ["Si", 0.875, 0.625, 0.2205], ["Si", 0.0, 0.25, 0.1764], ["Si", 0.25, 0.0, 0.1764], ["Si", 0.0, 0.75, 0.1764], ["Si", 0.25, 0.5, 0.1764], ["Si", 0.5, 0.25, 0.1764], ["Si", 0.75, 0.0, 0.1764], ["Si", 0.5, 0.75, 0.1764], ["Si", 0.75, 0.5, 0.1764], ["Si", 0.125, 0.125, 0.1323], ["Si", 0.375, 0.375, 0.1323], ["Si", 0.125, 0.625, 0.1323], ["Si", 0.375, 0.875, 0.1323], ["Si", 0.625, 0.125, 0.1323], ["Si", 0.875, 0.375, 0.1323], ["Si", 0.625, 0.625, 0.1323], ["Si", 0.875, 0.875, 0.1323], ["Si", 0.9994, 0.0021, 0.0848], ["Si", 0.2504, 0.2505, 0.0875], ["Si", 0.0016, 0.4978, 0.0892], ["Si", 0.2462, 0.7544, 0.0876], ["Si", 0.5036, 0.996, 0.0888], ["Si", 0.7504, 0.2508, 0.0859], ["Si", 0.5013, 0.4985, 0.0846], ["Si", 0.751, 0.747, 0.0876], ["Si", 0.1235, 0.3759, 0.0431], ["Si", 0.3833, 0.1266, 0.0459], ["Si", 0.1278, 0.8797, 0.0394], ["Si", 0.3679, 0.6283, 0.0433], ["Si", 0.6295, 0.3729, 0.0377], ["Si", 0.8728, 0.126, 0.0388], ["Si", 0.6224, 0.866, 0.043], ["Si", 0.8781, 0.62, 0.0448], ["Si", 0.9883, 0.2708, 0.9957], ["Si", 0.285, 0.9892, 0.9992], ["Si", 0.014, 0.7298, 0.9999], ["Si", 0.222, 0.5258, 0.9993], ["Si", 0.5204, 0.222, 0.9961], ["Si", 0.7235, 0.0093, 0.9988], ["Si", 0.475, 0.7629, 0.9969], ["Si", 0.7793, 0.4837, 0.9957], ["Y", 0.7515, 0.5023, 0.5027], ["O", 0.2411, 0.8363, 0.7508], ["Y", 0.3635, 0.6117, 0.9045], ["O", 0.789, 0.683, 0.7423], ["Y", 0.9986, 0.8701, 0.5244], ["O", 0.0004, 0.9226, 0.6439], ["O", 0.4466, 0.6674, 0.8403], ["Al", 0.4538, 0.5677, 0.6331], ["O", 0.965, 0.5652, 0.7874], ["O", 0.4049, 0.1657, 0.5635], ["O", 0.2643, 0.5929, 0.7779], ["O", 0.7196, 0.2339, 0.9214], ["Y", 0.6077, 0.3188, 0.7341], ["Y", 0.5723, 0.3143, 0.8838], ["Y", 0.383, 0.163, 0.8163], ["Y", 0.8973, 0.7786, 0.8023], ["Y", 0.7755, 0.4958, 0.7947], ["O", 0.8584, 0.7178, 0.8705], ["Y", 0.826, 0.0804, 0.7886], ["O", 0.7481, 0.9242, 0.8212], ["O", 0.6731, 0.252, 0.6618], ["O", 0.4025, 0.4271, 0.8751], ["Y", 0.064, 0.1414, 0.8546], ["O", 0.5435, 0.4879, 0.4923], ["O", 0.2959, 0.1007, 0.7545], ["O", 0.9735, 0.5023, 0.4877], ["O", 0.598, 0.9293, 0.5806], ["Y", 0.2602, 0.2719, 0.9298], ["O", 0.0697, 0.8468, 0.8311], ["O", 0.5279, 0.1199, 0.8715], ["O", 0.2639, 0.0652, 0.9545], ["O", 0.8208, 0.0855, 0.5573], ["Y", 0.4001, 0.9507, 0.7277], ["O", 0.6003, 0.5215, 0.6533], ["Y", 0.934, 0.5393, 0.7071], ["O", 0.7472, 0.5479, 0.95], ["O", 0.7678, 0.9442, 0.954], ["O", 0.9128, 0.9272, 0.7498], ["Y", 0.4085, 0.3694, 0.5387], ["O", 0.3866, 0.8825, 0.9813], ["Al", 0.8857, 0.011, 0.6073], ["O", 0.6004, 0.3052, 0.5722], ["O", 0.1913, 0.6161, 0.6213], ["Y", 0.5638, 0.833, 0.8235], ["O", 0.0664, 0.6825, 0.5475], ["O", 0.3796, 0.3649, 0.4574], ["O", 0.4064, 0.6587, 0.6784], ["O", 0.5098, 0.0529, 0.668], ["O", 0.0484, 0.3356, 0.8634], ["O", 0.1007, 0.025, 0.558], ["Y", 0.4518, 0.2511, 0.6353], ["Y", 0.0221, 0.7298, 0.6217], ["O", 0.8164, 0.375, 0.7396], ["Y", 0.7304, 0.4157, 0.617], ["O", 0.8486, 0.6625, 0.6455], ["O", 0.3832, 0.4366, 0.6077], ["O", 0.6988, 0.1225, 0.7338], ["Al", 0.6609, 0.0938, 0.6787], ["Y", 0.4542, 0.8786, 0.627], ["O", 0.9224, 0.4011, 0.6513], ["O", 0.027, 0.123, 0.7889], ["O", 0.8866, 0.3799, 0.9803], ["O", 0.2735, 0.4712, 0.9539], ["Y", 0.3906, 0.969, 0.9015], ["Y", 0.737, 0.7435, 0.9275], ["Y", 0.4234, 0.4819, 0.8043], ["O", 0.0167, 0.0469, 0.4813], ["O", 0.8886, 0.87, 0.4554], ["Y", 0.1238, 0.4701, 0.8166], ["O", 0.865, 0.1373, 0.859], ["Y", 0.1579, 0.0528, 0.6331], ["O", 0.1366, 0.4577, 0.7006], ["Y", 0.2259, 0.6579, 0.7108], ["Y", 0.7012, 0.7408, 0.5959], ["O", 0.247, 0.2411, 0.6428], ["Y", 0.2944, 0.0255, 0.5268], ["Y", 0.7094, 0.0471, 0.8936], ["O", 0.7407, 0.695, 0.4829], ["O", 0.5149, 0.6913, 0.953], ["Y", 0.1471, 0.4146, 0.6272], ["O", 0.6393, 0.1332, 0.4619], ["O", 0.1227, 0.6422, 0.4496], ["O", 0.9737, 0.1584, 0.6148], ["O", 0.8755, 0.8534, 0.5791], ["O", 0.4733, 0.6835, 0.5925], ["O", 0.1228, 0.6327, 0.9821], ["O", 0.5334, 0.2953, 0.8026], ["Y", 0.2862, 0.6946, 0.5592], ["O", 0.4752, 0.9999, 0.492], ["O", 0.3033, 0.89, 0.5793], ["Y", 0.107, 0.9913, 0.7444], ["O", 0.036, 0.7136, 0.6965], ["O", 0.0492, 0.3884, 0.5626], ["O", 0.0514, 0.2393, 0.9489], ["O", 0.9467, 0.7678, 0.955], ["O", 0.2428, 0.8167, 0.4918], ["O", 0.0801, 0.1444, 0.6988], ["Y", 0.871, 0.3396, 0.9023], ["Y", 0.5935, 0.6663, 0.7127], ["O", 0.3944, 0.9415, 0.8253], ["O", 0.5898, 0.5131, 0.7623], ["O", 0.6456, 0.8046, 0.662], ["O", 0.749, 0.5551, 0.5665], ["O", 0.8047, 0.2993, 0.4853], ["O", 0.6079, 0.1011, 0.985], ["O", 0.1744, 0.6029, 0.8659], ["O", 0.4304, 0.3154, 0.7029], ["O", 0.2687, 0.3379, 0.7917], ["O", 0.7925, 0.0288, 0.6561], ["Al", 0.0867, 0.5199, 0.5312], ["O", 0.589, 0.8721, 0.8941], ["Y", 0.9861, 0.193, 0.5406], ["Y", 0.0621, 0.7462, 0.8945], ["Y", 0.9034, 0.221, 0.68], ["O", 0.287, 0.9365, 0.6699], ["O", 0.231, 0.2095, 0.4919], ["Y", 0.6169, 0.0982, 0.5464], ["Y", 0.842, 0.8352, 0.6912], ["Y", 0.2645, 0.7704, 0.8184], ["O", 0.2507, 0.512, 0.5276], ["Y", 0.2402, 0.2789, 0.7217], ["O", 0.5315, 0.8181, 0.7531], ["O", 0.7401, 0.4168, 0.8567], ["O", 0.2636, 0.1457, 0.8736], ["O", 0.2679, 0.8076, 0.8961], ["O", 0.4564, 0.2676, 0.9512]]}, "structure_after_r2scan": {"lattice_angstrom": [[10.88, 0.0, 0.0], [0.0, 10.88, 0.0], [0.0, 0.0, 30.833]], "sites_fractional": [["Si", 0.9731, 0.9863, 0.4361], ["Si", 0.2678, 0.2591, 0.4444], ["Si", 0.0183, 0.5278, 0.4376], ["Si", 0.2205, 0.7444, 0.4438], ["Si", 0.5217, 0.0273, 0.4446], ["Si", 0.735, 0.2307, 0.4447], ["Si", 0.4796, 0.4703, 0.4445], ["Si", 0.7759, 0.7631, 0.4401], ["Si", 0.1259, 0.3724, 0.4005], ["Si", 0.3775, 0.1251, 0.3982], ["Si", 0.1237, 0.8808, 0.3957], ["Si", 0.3742, 0.6283, 0.4044], ["Si", 0.6254, 0.3731, 0.399], ["Si", 0.8652, 0.1275, 0.3956], ["Si", 0.6253, 0.8769, 0.4016], ["Si", 0.8752, 0.6268, 0.3932], ["Si", 0.0003, 0.2511, 0.3541], ["Si", 0.2529, 0.0023, 0.3529], ["Si", 0.0026, 0.7524, 0.3511], ["Si", 0.252, 0.5012, 0.3556], ["Si", 0.5006, 0.2501, 0.353], ["Si", 0.745, 0.9971, 0.3527], ["Si", 0.4995, 0.7494, 0.3564], ["Si", 0.7477, 0.4976, 0.3528], ["Si", 0.125, 0.125, 0.3087], ["Si", 0.375, 0.375, 0.3087], ["Si", 0.125, 0.625, 0.3087], ["Si", 0.375, 0.875, 0.3087], ["Si", 0.625, 0.125, 0.3087], ["Si", 0.875, 0.375, 0.3087], ["Si", 0.625, 0.625, 0.3087], ["Si", 0.875, 0.875, 0.3087], ["Si", 0.0, 0.0, 0.2646], ["Si", 0.25, 0.25, 0.2646], ["Si", 0.0, 0.5, 0.2646], ["Si", 0.25, 0.75, 0.2646], ["Si", 0.5, 0.0, 0.2646], ["Si", 0.75, 0.25, 0.2646], ["Si", 0.5, 0.5, 0.2646], ["Si", 0.75, 0.75, 0.2646], ["Si", 0.125, 0.375, 0.2205], ["Si", 0.375, 0.125, 0.2205], ["Si", 0.125, 0.875, 0.2205], ["Si", 0.375, 0.625, 0.2205], ["Si", 0.625, 0.375, 0.2205], ["Si", 0.875, 0.125, 0.2205], ["Si", 0.625, 0.875, 0.2205], ["Si", 0.875, 0.625, 0.2205], ["Si", 0.0, 0.25, 0.1764], ["Si", 0.25, 0.0, 0.1764], ["Si", 0.0, 0.75, 0.1764], ["Si", 0.25, 0.5, 0.1764], ["Si", 0.5, 0.25, 0.1764], ["Si", 0.75, 0.0, 0.1764], ["Si", 0.5, 0.75, 0.1764], ["Si", 0.75, 0.5, 0.1764], ["Si", 0.125, 0.125, 0.1323], ["Si", 0.375, 0.375, 0.1323], ["Si", 0.125, 0.625, 0.1323], ["Si", 0.375, 0.875, 0.1323], ["Si", 0.625, 0.125, 0.1323], ["Si", 0.875, 0.375, 0.1323], ["Si", 0.625, 0.625, 0.1323], ["Si", 0.875, 0.875, 0.1323], ["Si", 0.0001, 0.0026, 0.085], ["Si", 0.2502, 0.25, 0.0874], ["Si", 0.001, 0.4978, 0.0899], ["Si", 0.2466, 0.7538, 0.0875], ["Si", 0.5015, 0.9968, 0.0892], ["Si", 0.7517, 0.2502, 0.0864], ["Si", 0.5003, 0.499, 0.0856], ["Si", 0.7496, 0.7489, 0.0884], ["Si", 0.1188, 0.3728, 0.0439], ["Si", 0.3834, 0.1269, 0.0455], ["Si", 0.1277, 0.88, 0.0394], ["Si", 0.366, 0.624, 0.0433], ["Si", 0.6293, 0.3749, 0.04], ["Si", 0.8751, 0.1276, 0.0386], ["Si", 0.6176, 0.8642, 0.044], ["Si", 0.8787, 0.6238, 0.0468], ["Si", 0.9848, 0.2756, 0.9934], ["Si", 0.2857, 0.988, 0.9993], ["Si", 0.0123, 0.73, 0.0007], ["Si", 0.2162, 0.5208, 0.0009], ["Si", 0.5224, 0.2273, 0.9976], ["Si", 0.7227, 0.0087, 0.0025], ["Si", 0.4729, 0.7578, 0.9972], ["Si", 0.7791, 0.4871, 0.9999], ["Y", 0.7443, 0.494, 0.5015], ["O", 0.2163, 0.825, 0.7517], ["Y", 0.343, 0.5934, 0.9042], ["O", 0.7672, 0.6507, 0.7394], ["Y", 0.9842, 0.8554, 0.5242], ["O", 0.9801, 0.9001, 0.6429], ["O", 0.4265, 0.6454, 0.8408], ["Al", 0.4333, 0.5452, 0.6316], ["O", 0.9474, 0.5432, 0.7821], ["O", 0.3846, 0.1434, 0.5659], ["O", 0.2423, 0.5793, 0.7769], ["O", 0.7187, 0.2661, 0.9115], ["Y", 0.585, 0.2884, 0.7346], ["Y", 0.5485, 0.3145, 0.8783], ["Y", 0.3416, 0.1537, 0.82], ["Y", 0.8901, 0.7407, 0.7998], ["Y", 0.753, 0.4784, 0.7878], ["O", 0.8559, 0.6705, 0.8758], ["Y", 0.7967, 0.0313, 0.7911], ["O", 0.7306, 0.8536, 0.8124], ["O", 0.6536, 0.2264, 0.6634], ["O", 0.3682, 0.4033, 0.8747], ["Y", 0.9974, 0.1618, 0.8645], ["O", 0.5366, 0.4827, 0.4933], ["O", 0.2733, 0.0856, 0.7569], ["O", 0.9658, 0.4896, 0.4858], ["O", 0.5819, 0.91, 0.5808], ["Y", 0.2622, 0.2611, 0.9283], ["O", 0.0553, 0.8141, 0.8309], ["O", 0.4819, 0.1197, 0.8812], ["O", 0.2677, 0.0581, 0.9531], ["O", 0.8028, 0.067, 0.5577], ["Y", 0.3777, 0.936, 0.728], ["O", 0.5799, 0.4993, 0.6513], ["Y", 0.9158, 0.5166, 0.7031], ["O", 0.741, 0.5559, 0.9549], ["O", 0.7594, 0.9416, 0.957], ["O", 0.9021, 0.8971, 0.7504], ["Y", 0.3891, 0.3464, 0.5372], ["O", 0.3854, 0.8786, 0.9828], ["Al", 0.8665, 0.9899, 0.6075], ["O", 0.5783, 0.2817, 0.5737], ["O", 0.1755, 0.6004, 0.62], ["Y", 0.5434, 0.8064, 0.8226], ["O", 0.0523, 0.666, 0.5462], ["O", 0.3772, 0.3615, 0.4561], ["O", 0.3851, 0.6323, 0.6774], ["O", 0.4883, 0.0309, 0.6678], ["O", 0.9633, 0.3551, 0.8563], ["O", 0.0843, 0.0068, 0.5597], ["Y", 0.4332, 0.2276, 0.6346], ["Y", 0.0033, 0.7097, 0.6193], ["O", 0.7927, 0.3481, 0.7367], ["Y", 0.71, 0.393, 0.6157], ["O", 0.8295, 0.6445, 0.6435], ["O", 0.36, 0.4136, 0.6074], ["O", 0.6672, 0.0875, 0.7362], ["Al", 0.6401, 0.0674, 0.6794], ["Y", 0.4366, 0.8582, 0.6269], ["O", 0.8979, 0.3781, 0.6499], ["O", 0.9884, 0.1048, 0.798], ["O", 0.8835, 0.3866, 0.9804], ["O", 0.2651, 0.4615, 0.9559], ["Y", 0.382, 0.9418, 0.9024], ["Y", 0.7296, 0.7485, 0.9268], ["Y", 0.4009, 0.4666, 0.8018], ["O", 0.0156, 0.0395, 0.4827], ["O", 0.885, 0.8666, 0.4551], ["Y", 0.1003, 0.4553, 0.8153], ["O", 0.8175, 0.068, 0.8608], ["Y", 0.1377, 0.03, 0.6349], ["O", 0.1185, 0.4392, 0.698], ["Y", 0.2053, 0.648, 0.7093], ["Y", 0.6832, 0.7203, 0.5952], ["O", 0.2264, 0.2185, 0.6441], ["Y", 0.2782, 0.0099, 0.5268], ["Y", 0.674, 0.0639, 0.9062], ["O", 0.743, 0.6903, 0.4839], ["O", 0.5111, 0.6914, 0.9521], ["Y", 0.1387, 0.3979, 0.6256], ["O", 0.63, 0.1283, 0.4619], ["O", 0.1156, 0.6371, 0.4502], ["O", 0.9544, 0.1367, 0.6159], ["O", 0.8576, 0.8348, 0.5777], ["O", 0.4554, 0.6628, 0.592], ["O", 0.1176, 0.6283, 0.9835], ["O", 0.5065, 0.274, 0.8047], ["Y", 0.2719, 0.679, 0.5578], ["O", 0.4647, 0.9931, 0.4916], ["O", 0.2881, 0.8718, 0.5786], ["Y", 0.085, 0.985, 0.7537], ["O", 0.0146, 0.6916, 0.6943], ["O", 0.0332, 0.3726, 0.5624], ["O", 0.0535, 0.2396, 0.9486], ["O", 0.9419, 0.7677, 0.9562], ["O", 0.2358, 0.8066, 0.4919], ["O", 0.0573, 0.1231, 0.7025], ["Y", 0.8231, 0.4313, 0.8997], ["Y", 0.5699, 0.6441, 0.711], ["O", 0.3763, 0.9267, 0.8285], ["O", 0.5643, 0.4864, 0.7588], ["O", 0.6259, 0.7839, 0.6621], ["O", 0.732, 0.5345, 0.5659], ["O", 0.7966, 0.2877, 0.4882], ["O", 0.6184, 0.1116, 0.9839], ["O", 0.1587, 0.5796, 0.8669], ["O", 0.4103, 0.2903, 0.703], ["O", 0.2438, 0.3265, 0.79], ["O", 0.7739, 0.0057, 0.657], ["Al", 0.0733, 0.5027, 0.5305], ["O", 0.5811, 0.8736, 0.8933], ["Y", 0.966, 0.1768, 0.5426], ["Y", 0.0519, 0.7284, 0.8951], ["Y", 0.8809, 0.2007, 0.6803], ["O", 0.2704, 0.9101, 0.6698], ["O", 0.2411, 0.2062, 0.4927], ["Y", 0.5992, 0.0785, 0.547], ["Y", 0.8274, 0.8125, 0.6906], ["Y", 0.2481, 0.7531, 0.8172], ["O", 0.2365, 0.4927, 0.5276], ["Y", 0.2189, 0.2609, 0.7201], ["O", 0.4934, 0.788, 0.7539], ["O", 0.6786, 0.4571, 0.8527], ["O", 0.2023, 0.1605, 0.871], ["O", 0.2553, 0.784, 0.8982], ["O", 0.4587, 0.2771, 0.9539]]}, "definitions": "The barrier for holes is the channel's valence edge less the insulator's, and that for electrons is the insulator's conduction edge less the channel's. By our own rule, the glass's valence edge passes over one filled level for every 20 anions, which in oxides usually puts it 0.2 to 0.7 eV under the highest, and with nitrogen can put it further. Its conduction edge passes over up to as many empty levels that are spread over fewer than ten atoms.", "run_times": ["r²SCAN and HSE06 on the channel's crystal in our DFT code (8 atoms): 26 s on 16 vCPUs (Intel Xeon).", "melt, quench and vibrations of the glass with PET-MAD, 6 runs (100 atoms): 1,407 to 1,757 s each on 4 vCPUs (AMD EPYC).", "r²SCAN relaxation of the glass in our DFT code, 6 runs (100 atoms): 154 to 314 s each on 16 vCPUs (AMD EPYC).", "levels of the glass in our DFT code, once with HSE06 and twice with dielectric-dependent PBE0, 6 runs (100 atoms): 286 to 358 s each on 16 vCPUs (AMD EPYC, Intel Xeon).", "melt and quench of the insulator on the channel with PET-MAD, 10 runs (214 atoms): 982 to 1,627 s each on 16 vCPUs (AMD EPYC).", "r²SCAN relaxation of the stack in our DFT code, 10 runs (214 atoms): 129 to 300 s each on 16 vCPUs (AMD EPYC, Intel Xeon)."]}